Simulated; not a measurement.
{"case": "In in place of Ga at the interface of Pt(311) on GaN(10-10)", "method": "The results below are calculated by density functional theory, and not measured. Each follows the name of its functional. The learned potential PET-MAD relaxed 82 starting structures. From its lowest, r²SCAN in our DFT code (PAW, 500 eV, Gaussian smearing of 0.1 eV) relaxed 12 to 0.02 eV/Å on a shifted 4×3 k-mesh, and gave the listed sites' values on 7×5. The slab has a dipole correction. Its two ends are held, at the distance that PET-MAD's relaxation or else the clean cell gave, unless r²SCAN's stress across it was over 0.3 GPa and so reset that. HSE06, also in our DFT code, ran on the whole cell at r²SCAN's structures. Its value is its difference from r²SCAN on 4×3, added to r²SCAN's. Taking that on 2×2 instead moves the energies and shifts that are given by up to 0.01 eV. For 4 of HSE06's sites our DFT code warned that a state with a gap or unpaired electrons might lie lower, which wasn't pursued. Band edges are the bulk crystal's in the same functional, placed in the cell by the potential at its atoms. For the lower density, only each region's lowest site, and any undistorted rival of a distorted one, were relaxed again by r²SCAN in a wider cell, with spin where they had it and values on 3×3. The meshes leave a change of under about 0.03 eV between the densities unresolved. A site has spin only where a moment is given. Nothing has spin–orbit coupling.", "check_against_measurements": "Too few measurements were found to check this method on compounds: r²SCAN missed 5 measured shifts of the barrier, all but one by hydrogen at an unknown density, by 0.06 eV (root mean square), against 0.14 eV for guessing no change. At contacts on Si and Ge the same method failed its checks of both segregation energies and shifts. No measurement tested a segregation or partition energy at a contact on a compound, which site is lowest, the barriers themselves, or any value in HSE06 or at the lower density.", "numerical_checks": "In 24 cases at contacts, r²SCAN single points in VASP came within 0.08 eV of our DFT code's for one segregation energy each and any shift, and a finer k-mesh moved those by up to 0.04 eV. A longer search found no lower site for that energy but for a form of Se in Si that only a dense sheet can take. A slab thinner by a fifth moved four dopants' energies at one contact by up to 0.07 eV from the semiconductor's interior and 0.13 eV from the metal's.", "limits": "This is one ordered interface at 0 K, with one dopant atom in each cell. It has no steps, dislocations, vacancies, clusters or second phases, which can dominate a real sample, and nothing tests whether so much of the dopant would dissolve.", "interface": "Calculated figures here are r²SCAN's, unless another method is named. Pt (fcc, space group Fm-3m, with a = 3.94 Å before straining) is laid with its (311) face on GaN(10-10), and its [1 −2 −1] direction along the semiconductor's [1 −2 1 0]. The semiconductor has r²SCAN's own lattice, and the contact is strained to fit it, by −1.1% along that direction and −2.8% across it. That leaves it under a mean compression of 3.6 GPa, which a relaxed film lacks. That stress raises a dopant's energy inside the contact by about 0.11 eV for each 5 Å³ that it adds, and does the opposite for one that shrinks the crystal. This orientation was picked because it fits a small cell, and needn't be the one in which a real film grows. The GaN ends in a plane of 3 Ga and 3 N. The next plane has 1 Pt, and the one over it 4 Pt. At the interface, 1 Pt lies off the contact's own sites, and is counted with it. The bonds from the semiconductor to the contact, up to 1.2 times the sum of the covalent radii, are 4 Ga–Pt of 2.41 to 2.87 Å and 3 N–Pt of 2.08 to 2.10 Å. The contact lacks 1 Pt, whose site 2.3 Å over the boundary is empty. The slab has 23 Å of the semiconductor under 15 Å of the contact. The contact's far face is held on the strained crystal's sites, and is bare. Hydrogen closes every bond of the semiconductor's far face. The learned potential PET-MAD searched over where the contact begins and how the two lie, with single atoms of Pt added or removed, and r²SCAN relaxed 10 of its lowest structures. The lowest of those was taken. Short anneals with that potential then found no lower arrangement of the same atoms. The search may have missed a lower structure, and kept only abrupt ones, so any mixing or further reaction of the two crystals is left out. The structure wasn't compared with a measured one.", "definitions": "The segregation energy is that of the cell with In on the lowest site found at the interface, less that with it on the lowest found in one side's interior, both in place of Ga. It is negative where the dopant prefers the interface, which reaches from about 4.0 Å under the boundary to 4.1 Å over it. The boundary is the height at which GaN, below, meets Pt. The energies in sites count from that lowest site at the interface. Every cell is neutral and has one dopant, so in an interior too the dopants form a sheet. Its carriers can pass to the other side, 1 to 2 nm away, so that reference isn't a bulk crystal's at a set Fermi level. The shift is the doped cell's barrier for electrons less the clean cell's, from the electrostatic potential at the deep atoms of each side, so that it includes any band bending in the first 1 to 2 nm. The barrier for holes changes by as much the other way. A barrier lies between the Fermi level and a band edge of bulk GaN, and is negative where the Fermi level is in that band. It wasn't tried in place of N or Pt or as an interstitial, where it may lie lower.", "dopant_density_in_1e14_per_cm2": 2.02, "segregation_energy_eV": {"from the interior of GaN": {"r2SCAN": -0.8, "HSE06": -0.79}}, "electron_barrier_shift_eV": {"r2SCAN": 0.11, "HSE06": 0.14}, "lowest_site_at_the_interface": {"relaxed_in": "r2SCAN", "place": "the first atomic layer of GaN", "sort": "in place of Ga", "height_over_the_boundary_A": -0.6, "neighbours": "3 N at 2.14 to 2.22 Å and 2 Pt at 2.61 to 2.95 Å", "replaces_atom": 103}, "barriers_eV": {"r2SCAN": {"clean": {"for electrons": 1.44, "for holes": 0.92}, "doped": {"for electrons": 1.55, "for holes": 0.81}}, "HSE06": {"clean": {"for electrons": 1.94, "for holes": 1.25}, "doped": {"for electrons": 2.08, "for holes": 1.11}}}, "at_a_lower_density_in_r2SCAN": {"dopant_density_in_1e14_per_cm2": 0.67, "segregation_energy_eV": {"from the interior of GaN": -0.75}, "electron_barrier_shift_eV": 0.04, "neighbours_at_the_interface": "3 N at 2.14 to 2.22 Å and 2 Pt at 2.59 to 3.00 Å"}, "sites": [{"relaxed_in": "r2SCAN", "place": "the interior of GaN", "sort": "in place of Ga", "height_over_the_boundary_A": -12.9, "neighbours": "4 N at 2.10 to 2.11 Å", "replaces_atom": 55, "counts_as_the_interface": false, "energy_eV": {"r2SCAN": 0.8, "HSE06": 0.79}}, {"relaxed_in": "r2SCAN", "place": "the sixth atomic layer of GaN", "sort": "in place of Ga", "height_over_the_boundary_A": -7.4, "neighbours": "4 N at 2.10 to 2.11 Å", "replaces_atom": 63, "counts_as_the_interface": false, "energy_eV": {"r2SCAN": 0.78}}, {"relaxed_in": "r2SCAN", "place": "the third atomic layer of GaN", "sort": "in place of Ga", "height_over_the_boundary_A": -3.7, "neighbours": "4 N at 2.10 to 2.14 Å", "replaces_atom": 99, "counts_as_the_interface": true, "energy_eV": {"r2SCAN": 0.66, "HSE06": 0.66}, "electron_barrier_shift_eV": {"r2SCAN": 0.07, "HSE06": 0.08}}, {"relaxed_in": "r2SCAN", "place": "the second atomic layer of GaN", "sort": "in place of Ga", "height_over_the_boundary_A": -1.7, "neighbours": "4 N at 2.09 to 2.18 Å", "replaces_atom": 111, "counts_as_the_interface": true, "energy_eV": {"r2SCAN": 0.48}, "electron_barrier_shift_eV": {"r2SCAN": 0.0}}, {"relaxed_in": "r2SCAN", "place": "the first atomic layer of GaN", "sort": "in place of Ga", "height_over_the_boundary_A": -0.7, "neighbours": "3 N at 2.14 to 2.19 Å and 3 Pt at 2.77 to 2.94 Å", "replaces_atom": 93, "counts_as_the_interface": true, "energy_eV": {"r2SCAN": 0.01, "HSE06": -0.02}, "electron_barrier_shift_eV": {"r2SCAN": 0.08, "HSE06": 0.1}}, {"relaxed_in": "r2SCAN", "place": "the first atomic layer of GaN", "sort": "in place of Ga", "height_over_the_boundary_A": -0.6, "neighbours": "3 N at 2.14 to 2.22 Å and 2 Pt at 2.61 to 2.95 Å", "replaces_atom": 103, "counts_as_the_interface": true, "energy_eV": {"r2SCAN": 0.0, "HSE06": 0.0}, "electron_barrier_shift_eV": {"r2SCAN": 0.11, "HSE06": 0.14}}], "change_in_an_electrons_potential_energy": {"about": "In r²SCAN, with the dopant on that lowest site: the median over the other atoms in slices of 4 Å, against the deep atoms of GaN.", "height_over_the_boundary_A": [-24, -22, -18, -14, -10, -6, -2, 2, 6, 10, 14], "eV": [0.0, 0.0, 0.0, 0.0, 0.01, 0.01, 0.01, -0.11, -0.11, -0.11, -0.11]}, "structures": {"about": "Cartesian positions in Å, both relaxed in r²SCAN. The doped one has the lowest site at the interface, and began from PET-MAD's relaxed structure. Atoms count from 1.", "cell": [[3.1829, 5.1839, 0.0], [-6.3657, 5.1839, 0.0], [0.0, 0.0, 54.2164]], "boundary_z": 32.01, "held_atoms": [1, 2, 3, 4, 17, 18, 19, 20, 33, 34, 35, 36, 49, 50, 51, 52, 53, 54, 141, 142, 149, 150, 157, 158, 165, 166], "clean": ["Ga 0.003 0.055 7.989", "N -3.180 8.450 8.123", "Ga -4.771 7.757 9.000", "N -4.771 5.823 8.976", "Ga -4.773 5.187 10.806", "N -1.590 8.416 10.818", "Ga -3.182 7.775 11.741", "N -3.182 5.823 11.734", "Ga -3.183 5.186 13.571", "N -3.183 3.232 13.575", "Ga -1.592 7.777 14.494", "N -1.592 5.824 14.492", "Ga -1.594 5.186 16.330", "N -1.594 3.233 16.331", "Ga -3.186 2.594 17.249", "N -0.002 5.825 17.249", "Ga 0.003 5.239 7.989", "N 0.003 3.266 8.123", "Ga -1.588 2.573 9.001", "N 1.595 5.823 8.976", "Ga 1.593 5.187 10.806", "N 1.593 3.232 10.818", "Ga 0.001 2.591 11.741", "N 0.001 0.639 11.734", "Ga -6.366 5.186 13.571", "N -3.183 8.416 13.575", "Ga -4.775 7.777 14.494", "N -4.775 5.824 14.492", "Ga -4.776 5.186 16.330", "N -1.594 8.417 16.331", "Ga -3.185 7.778 17.250", "N -3.185 5.825 17.249", "Ga -3.180 5.239 7.989", "N -3.180 3.266 8.123", "Ga -1.588 7.757 9.000", "N -1.588 5.823 8.976", "Ga -1.590 5.187 10.806", "N -1.590 3.232 10.818", "Ga -3.182 2.591 11.741", "N 0.001 5.823 11.734", "Ga 0.000 5.186 13.571", "N -0.001 3.233 13.575", "Ga -1.592 2.593 14.494", "N 1.591 5.824 14.492", "Ga 1.589 5.186 16.330", "N 1.589 3.233 16.331", "Ga -0.002 2.594 17.249", "N -0.002 0.641 17.249", "H 0.003 0.512 6.500", "H -3.180 8.093 7.168", "H 0.004 5.696 6.500", "H 0.003 2.909 7.168", "H -3.180 5.697 6.500", "H -3.180 2.909 7.168", "Ga -0.004 5.186 19.086", "N -0.004 3.233 19.086", "Ga -1.596 2.594 20.004", "N 1.587 5.825 20.005", "Ga 1.585 5.186 21.843", "N 1.585 3.233 21.843", "Ga -0.008 2.594 22.761", "N -0.009 0.641 22.765", "Ga 3.170 5.188 24.605", "N -3.191 8.418 24.598", "Ga -3.187 5.186 19.088", "N -3.187 3.233 19.087", "Ga -1.595 7.779 20.006", "N -1.595 5.826 20.006", "Ga -1.596 5.187 21.843", "N -1.597 3.234 21.841", "Ga -3.186 2.595 22.762", "N -0.005 5.826 22.762", "Ga -0.007 5.187 24.600", "N -0.011 3.234 24.596", "Ga -6.369 5.186 19.087", "N -3.187 8.417 19.087", "Ga -4.779 7.778 20.006", "N -4.778 5.825 20.008", "Ga -4.780 5.187 21.847", "N -1.596 8.418 21.845", "Ga -3.189 7.779 22.761", "N -3.186 5.826 22.764", "Ga -3.186 5.187 24.603", "N -3.184 3.234 24.599", "Ga 1.579 2.598 25.512", "N -4.782 5.829 25.510", "Ga -4.785 5.186 27.345", "N -1.593 8.418 27.337", "Ga -3.191 7.770 28.231", "N -3.190 5.826 28.246", "Ga -3.184 5.212 30.094", "N -3.186 3.259 30.089", "Ga -1.627 7.899 31.062", "N -1.657 5.940 31.061", "Ga -1.595 2.595 25.527", "N 1.576 5.827 25.530", "Ga 1.567 5.197 27.377", "N 1.577 3.245 27.344", "Ga 0.008 2.612 28.294", "N -0.010 0.662 28.254", "Ga -3.205 10.353 30.075", "N -3.207 8.422 30.034", "Ga -4.743 7.758 31.079", "N -4.803 5.825 30.945", "Ga -1.595 7.776 25.508", "N -1.592 5.822 25.527", "Ga -1.588 5.181 27.370", "N -1.593 3.229 27.372", "Ga -0.017 7.768 28.272", "N -0.019 5.814 28.350", "Ga -0.033 5.197 30.253", "N 0.025 3.252 30.167", "Ga -1.600 2.587 30.979", "N 1.622 5.834 31.016", "Pt 2.011 5.573 33.048", "Pt 0.577 2.207 34.222", "Pt 2.153 4.237 35.492", "Pt -5.792 6.114 36.656", "Pt -4.216 8.026 37.919", "Pt -1.785 3.054 33.333", "Pt -0.183 4.943 34.361", "Pt -1.847 1.635 35.580", "Pt -0.261 3.526 36.775", "Pt 1.338 5.441 37.948", "Pt -2.341 5.676 33.024", "Pt -1.047 7.704 34.253", "Pt -2.661 4.301 35.515", "Pt -1.091 6.170 36.737", "Pt -2.664 2.859 37.962", "Pt -4.751 4.704 32.700", "Pt -3.456 6.788 35.441", "Pt -1.843 8.773 36.655", "Pt -3.439 5.450 37.940", "Pt -3.514 8.194 33.199", "Pt -5.812 4.751 39.122", "Pt -4.232 6.637 40.386", "Pt -2.640 8.533 41.590", "Pt -4.232 5.237 42.849", "Pt -2.639 7.140 44.046", "Pt -4.255 3.844 45.312", "Pt -2.698 5.725 46.494", "Pt -1.103 7.622 47.716", "Pt -0.257 2.157 39.173", "Pt 1.342 4.051 40.374", "Pt -0.246 0.752 41.588", "Pt 1.346 2.649 42.826", "Pt -3.428 9.728 44.034", "Pt -5.047 6.437 45.300", "Pt -3.494 8.317 46.494", "Pt -5.081 5.030 47.716", "Pt -1.063 4.747 39.201", "Pt 0.533 6.641 40.410", "Pt -1.051 3.346 41.629", "Pt 0.549 5.241 42.846", "Pt -1.037 1.950 44.044", "Pt 0.526 3.844 45.300", "Pt 2.076 5.725 46.494", "Pt 0.489 2.438 47.716", "Pt -1.850 7.338 39.165", "Pt -3.448 4.044 40.408", "Pt -1.849 5.941 41.624", "Pt -0.257 7.830 42.865", "Pt -1.843 4.544 44.053", "Pt -0.274 6.433 45.310", "Pt -1.902 3.133 46.494", "Pt -0.307 5.030 47.716"], "doped": ["Ga 0.003 0.055 7.898", "N -3.180 8.450 8.032", "Ga -4.771 7.757 8.909", "N -4.771 5.823 8.885", "Ga -4.775 5.184 10.713", "N -1.593 8.413 10.726", "Ga -3.184 7.770 11.647", "N -3.184 5.818 11.641", "Ga -3.187 5.177 13.476", "N -3.188 3.224 13.481", "Ga -1.597 7.766 14.398", "N -1.596 5.814 14.397", "Ga -1.600 5.172 16.233", "N -1.601 3.219 16.235", "Ga -3.193 2.578 17.152", "N -0.009 5.809 17.152", "Ga 0.003 5.239 7.898", "N 0.003 3.266 8.032", "Ga -1.588 2.573 8.909", "N 1.595 5.823 8.885", "Ga 1.591 5.184 10.713", "N 1.590 3.229 10.726", "Ga -0.001 2.586 11.648", "N -0.001 0.634 11.641", "Ga -6.370 5.177 13.477", "N -3.188 8.408 13.481", "Ga -4.780 7.767 14.398", "N -4.779 5.814 14.397", "Ga -4.783 5.172 16.233", "N -1.601 8.403 16.235", "Ga -3.192 7.762 17.152", "N -3.192 5.809 17.153", "Ga -3.180 5.239 7.898", "N -3.180 3.266 8.032", "Ga -1.588 7.757 8.909", "N -1.588 5.823 8.884", "Ga -1.592 5.184 10.713", "N -1.593 3.229 10.726", "Ga -3.184 2.586 11.647", "N -0.001 5.818 11.641", "Ga -0.005 5.177 13.477", "N -0.005 3.224 13.481", "Ga -1.597 2.583 14.398", "N 1.586 5.814 14.397", "Ga 1.583 5.172 16.233", "N 1.582 3.219 16.235", "Ga -0.010 2.578 17.152", "N -0.009 0.625 17.152", "H 0.003 0.512 6.409", "H -3.180 8.093 7.077", "H 0.004 5.696 6.409", "H 0.003 2.909 7.077", "H -3.180 5.697 6.409", "H -3.180 2.909 7.077", "Ga -0.013 5.167 18.989", "N -0.013 3.214 18.988", "Ga -1.605 2.573 19.905", "N 1.579 5.804 19.907", "Ga 1.575 5.161 21.743", "N 1.574 3.209 21.741", "Ga -0.018 2.568 22.657", "N -0.019 0.615 22.666", "Ga 3.158 5.157 24.505", "N -3.210 8.388 24.496", "Ga -3.196 5.167 18.990", "N -3.197 3.214 18.989", "Ga -1.605 7.757 19.907", "N -1.605 5.804 19.909", "Ga -1.608 5.163 21.746", "N -1.608 3.210 21.742", "Ga -3.199 2.569 22.660", "N -0.015 5.800 22.664", "Ga -0.017 5.157 24.501", "N -0.021 3.205 24.491", "Ga -6.378 5.167 18.989", "N -3.196 8.398 18.989", "Ga -4.788 7.757 19.905", "N -4.788 5.804 19.910", "Ga -4.792 5.162 21.747", "N -1.609 8.393 21.745", "Ga -3.203 7.752 22.660", "N -3.199 5.799 22.666", "Ga -3.202 5.157 24.505", "N -3.201 3.204 24.496", "Ga 1.563 2.567 25.417", "N -4.799 5.797 25.419", "Ga -4.806 5.151 27.254", "N -1.624 8.383 27.233", "Ga -3.221 7.737 28.151", "N -3.203 5.791 28.144", "Ga -3.190 5.163 29.976", "N -3.199 3.209 29.925", "Ga -1.626 7.856 30.868", "N -1.666 5.913 30.952", "Ga -1.607 2.562 25.411", "N 1.567 5.793 25.436", "Ga 1.563 5.160 27.285", "N 1.555 3.209 27.252", "Ga -0.019 2.578 28.199", "N -0.021 0.624 28.193", "Ga -3.212 10.288 30.017", "N -3.226 8.376 29.953", "In -4.862 7.723 31.296", "N -4.787 5.611 30.943", "Ga -1.615 7.746 25.404", "N -1.605 5.793 25.423", "Ga -1.603 5.145 27.261", "N -1.605 3.194 27.244", "Ga -0.027 7.729 28.124", "N -0.030 5.780 28.237", "Ga -0.052 5.171 30.134", "N -0.094 3.244 30.037", "Ga -1.671 2.554 30.875", "N 1.603 5.796 30.959", "Pt 1.947 5.666 33.009", "Pt 0.564 2.325 34.078", "Pt 2.156 4.284 35.522", "Pt -5.760 6.170 36.612", "Pt -4.202 8.050 37.926", "Pt -1.856 3.147 33.230", "Pt -0.183 4.957 34.380", "Pt -1.786 1.691 35.529", "Pt -0.235 3.553 36.781", "Pt 1.373 5.478 37.933", "Pt -2.239 5.821 32.941", "Pt -0.997 7.663 34.401", "Pt -2.628 4.340 35.537", "Pt -1.063 6.187 36.779", "Pt -2.650 2.892 37.957", "Pt -4.403 4.427 32.606", "Pt -3.470 6.801 35.403", "Pt -1.841 8.813 36.687", "Pt -3.434 5.488 37.948", "Pt -3.339 8.378 33.317", "Pt -5.802 4.780 39.123", "Pt -4.224 6.660 40.397", "Pt -2.634 8.553 41.603", "Pt -4.228 5.253 42.858", "Pt -2.637 7.150 44.050", "Pt -4.254 3.848 45.315", "Pt -2.698 5.725 46.494", "Pt -1.103 7.622 47.716", "Pt -0.240 2.184 39.168", "Pt 1.353 4.074 40.375", "Pt -0.239 0.771 41.584", "Pt 1.349 2.665 42.830", "Pt -3.428 9.740 44.037", "Pt -5.048 6.442 45.302", "Pt -3.494 8.317 46.494", "Pt -5.081 5.030 47.716", "Pt -1.054 4.768 39.213", "Pt 0.545 6.665 40.394", "Pt -1.044 3.363 41.628", "Pt 0.556 5.257 42.838", "Pt -1.034 1.962 44.042", "Pt 0.527 3.849 45.299", "Pt 2.076 5.725 46.494", "Pt 0.489 2.438 47.716", "Pt -1.841 7.365 39.179", "Pt -3.445 4.068 40.417", "Pt -1.842 5.960 41.631", "Pt -0.250 7.843 42.865", "Pt -1.839 4.553 44.055", "Pt -0.271 6.439 45.307", "Pt -1.902 3.133 46.494", "Pt -0.307 5.030 47.716"]}, "run_times": ["r²SCAN relaxation in our DFT code, 13 runs (166 atoms): 498 to 812 s each on 16 vCPUs (AMD EPYC).", "search of the dopant's sites with the learned potential PET-MAD (166 atoms): 347 s on 16 vCPUs (AMD EPYC).", "r²SCAN single point in our DFT code, 20 runs (166 atoms): 86 to 948 s each on 16 vCPUs (AMD EPYC).", "HSE06 single point in our DFT code, 5 runs (166 atoms): 436 to 1,030 s each on 60 vCPUs (Intel Xeon).", "HSE06 single point in our DFT code, 5 runs (166 atoms): 180 to 221 s each on 32 vCPUs (AMD EPYC).", "r²SCAN relaxation in our DFT code, 5 runs (498 atoms): 1,087 to 1,664 s each on 60 vCPUs (Intel Xeon).", "r²SCAN single point in our DFT code, 3 runs (498 atoms): 662 to 1,271 s each on 60 vCPUs (Intel Xeon).", "r²SCAN band edges of a bulk crystal in our DFT code, 2 runs (4 atoms): 7 to 9 s each on 16 vCPUs (AMD EPYC).", "HSE06 band edges of a bulk crystal in our DFT code (4 atoms): 11 s on 16 vCPUs (AMD EPYC)."]}